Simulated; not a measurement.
{"formula": "CaPd2Al10", "space_group": "Cmcm", "property": "electric field gradients and quadrupole couplings", "method": {"name": "r²SCAN", "program": "our DFT code", "known_error": "In our tests on 74 crystals, 83 quadrupole couplings of various elements lay typically 10% from the measured ones, and within 25% four times in five, though small ones can be far off."}, "notes": ["The gradients are for atoms at rest. Vzz is the tensor's principal value of largest size. A coupling is the size of eQVzz/h, for the isotope's tabulated quadrupole moment Q (Stone, IAEA, INDC(NDS)-0833, 2021). A site's number counts its element's sites in the structure's order.", "The gradient at Pd is what is left of large parts that cancel. In our repeats of gradients over 0.3 × 10²¹ V/m² that passed our other checks, our DFT code's and VASP's sizes differed by over a quarter at 3 of 36 sites of Pd and 12 of 55 of Pt."], "caution": "Some of these results are doubtful; see the notes after them.", "values": {"sites": {"Ca": {"Vzz_1e21_V_per_m2": -0.61, "asymmetry": 0.84, "isotope": "43Ca", "quadrupole_coupling_size_MHz": 0.599, "highest_NQR_line_MHz": 0.119}, "Pd": {"Vzz_1e21_V_per_m2": 1.41, "asymmetry": 0.88, "isotope": "105Pd", "quadrupole_coupling_size_MHz": 22.6, "highest_NQR_line_MHz": 6.09}, "Al1": {"Vzz_1e21_V_per_m2": -1.82, "asymmetry": 0.24, "Vzz_axis": "along b (towards a neighbouring Pd)", "isotope": "27Al", "quadrupole_coupling_size_MHz": 6.45, "highest_NQR_line_MHz": 1.91}, "Al2": {"Vzz_1e21_V_per_m2": 1.3, "asymmetry": 0.49, "Vzz_axis": "at 87° to its shortest bond (to Pd)", "isotope": "27Al", "quadrupole_coupling_size_MHz": 4.6, "highest_NQR_line_MHz": 1.32}, "Al3": {"Vzz_1e21_V_per_m2": 1.58, "asymmetry": 0.48, "Vzz_axis": "at 83° to its shortest bond (to Al)", "isotope": "27Al", "quadrupole_coupling_size_MHz": 5.6, "highest_NQR_line_MHz": 1.61}, "Al4": {"Vzz_1e21_V_per_m2": -1.3, "asymmetry": 0.88, "Vzz_axis": "at 14° to its shortest bond (to Al)", "isotope": "27Al", "quadrupole_coupling_size_MHz": 4.61, "highest_NQR_line_MHz": 1.24}, "Al5": {"Vzz_1e21_V_per_m2": 1.16, "asymmetry": 0.15, "Vzz_axis": "at 90° to its shortest bond (to Pd)", "isotope": "27Al", "quadrupole_coupling_size_MHz": 4.11, "highest_NQR_line_MHz": 1.23}}}, "structure": {"cell": {"a": 9.091, "b": 10.305, "c": 9.251}, "sites": [["Ca", "4c", 0, 0.1235, 0.25], ["Pd", "8d", 0.25, 0.25, 0], ["Al", "8e", 0.2204, 0, 0], ["Al", "8f", 0, 0.1597, 0.6038], ["Al", "8f", 0, 0.3856, 0.0629], ["Al", "8g", 0.1439, 0.6212, 0.25], ["Al", "8g", 0.2341, 0.3696, 0.25]], "relaxed_in": "r²SCAN", "starting_structure": "a calculated one from the Alexandria database"}, "ground_state": {"method": "r²SCAN", "program": "our DFT code", "energy_above_hull_meV_per_atom": 36, "magnetic_order": "none"}, "notes_on_the_results": {"notes": ["By Löwdin's projections, Al1's p orbital along the axis of Vzz holds 0.80 electrons, and the two across it 0.69 each on average; Al3's p orbital along the axis of Vzz holds 0.66 electrons, and the two across it 0.74 each on average; Al4's p orbital along the axis of Vzz holds 0.74 electrons, and the two across it 0.69 each on average. These counts move charge from anions to cations, so they compare only between sites with like neighbours, and to about 0.03 electron. In our tests an imbalance of under 0.2 electron followed the gradient poorly.", "At Ca and Pd, a coarser mesh of k-points may change the gradient by up to a quarter, or by 0.04 × 10²¹ V/m² where it is small.", "Where the asymmetry is near 1, Vzz's sign and axis say little."]}, "run_times": {"this_property": ["Our DFT code, r²SCAN single point with electric field gradients, 2 runs (26 atoms): 11 s (128 k-points) and 12 s (256 k-points) on 16 vCPUs (AMD EPYC).", "Our DFT code, r²SCAN single point (26 atoms, 240 k-points): 23 s on 16 vCPUs (AMD EPYC).", "Together these used 12 vCPU-minutes."]}}